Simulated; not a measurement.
{"formula": "Ba3Sr3Ca2", "space_group": "Immm", "property": "Bader charges", "method": {"name": "r²SCAN, with Bader's analysis of the density", "program": "our DFT code", "known_error": "In our tests on over 100 crystals, our DFT code's and VASP's mean charges of an element differed by 0.01 e in the median, and by about 0.3 e at most, in perchlorates, where our DFT code's match a calculation with all the electrons."}, "notes": ["Sites are numbered by element in the order of the structure's list, and are given only where an element's atoms differ by 0.05 e or more.", "A Bader charge is not an oxidation state: in a salt it's usually smaller, and in an alloy it also counts how the atoms share the space.", "Our own script averages the atoms' charges, and gives any maximum of the density on a bond between two like atoms of a non-metal or metalloid to those atoms.", "Electrons between the atoms, as in an electride, count as an atom's unless the density has a maximum there."], "caution": "The crystal's structure or ground state is in some doubt; see the notes after the results.", "structure": {"cell": {"a": 6.152, "b": 6.127, "c": 24.139}, "sites": [["Ba", "2a", 0, 0, 0], ["Ba", "4j", 0.5, 0, 0.3657], ["Sr", "2c", 0.5, 0.5, 0], ["Sr", "4j", 0.5, 0, 0.1352], ["Ca", "4i", 0, 0, 0.2493]], "relaxed_in": "r²SCAN", "starting_structure": "a calculated one from the Alexandria database"}, "values": {"mean_charges_e": {"Ba": 0.5, "Sr": 0.06, "Ca": -0.84}, "charges_of_unlike_sites_e": {"Ba1": 0.43, "Ba2": 0.54, "Sr1": -0.38, "Sr2": 0.28}, "mean_basin_volumes_Å3": {"Ba": 50.3, "Sr": 56.5, "Ca": 67.3}}, "ground_state": {"method": "r²SCAN", "program": "our DFT code", "energy_above_hull_meV_per_atom": 45, "magnetic_order": "none"}, "notes_on_the_results": {"notes": ["The remaining notes are on the crystal's structure and ground state.", "Started from a learned potential's guess instead, DFT relaxes the crystal into another form, with space group Immm and 55.83 Å³ per atom, which is 7 meV per atom lower, and which the energy above the hull doesn't count."]}, "run_times": {"this_property": ["Our DFT code, r²SCAN single point with Bader charges (8 atoms, 240 k-points): 41 s on 4 vCPUs (AMD EPYC)."]}}